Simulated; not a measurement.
{"material": "amorphous Al₇₆Hf₁₃Zr₁₁ oxynitride with 37% N", "nominal_atomic_percent": {"Al": 32.11, "Hf": 5.49, "N": 21.37, "O": 36.39, "Zr": 4.65}, "how_its_cells_were_made": "The learned potential PET-MAD-S 1.6 cooled 6 melts of about 102 atoms (starting temperature 3400 to 3800 K) at 76 to 83 K/ps, with its pressure corrected to DFT's, to 45% of their starting temperature, and then to 300 K in a few ps. VASP, in r²SCAN+rVV10 without spin, then relaxed each glass's atoms and volume at 0 K. Springs kept the hot anions from pairing. So fast a quench leaves more disorder than a real glass has, and the composition may really crystallise or unmix.", "cell": "Number 3 of 6. One cell's values scatter about the glass's.", "atoms_in_the_cell": {"Al": 32, "Hf": 6, "N": 22, "O": 37, "Zr": 5}, "structure": {"method": "A learned potential's quench, last relaxed in r²SCAN+rVV10 by our DFT code.", "cubic_cell_side_angstrom": 10.722, "positions_angstrom": {"Al": [[8.01, 3.64, 7.41], [6.45, 1.4, 2.67], [9.44, 1.56, 3.45], [9.65, 1.51, 8.95], [3.67, 1.23, 7.14], [7.66, 9.87, 3.91], [5.85, 2.41, 5.54], [3.75, 6.8, 7.95], [1.31, 7.26, 9.48], [4.78, 6.71, 2.72], [4.49, 3.94, 8.83], [6.58, 8.31, 6.74], [1.61, 2.32, 9.19], [7.06, 5.29, 9.51], [7.85, 8.83, 9.05], [0.78, 3.16, 1.41], [10.52, 8.65, 0.86], [5.42, 4.01, 1.01], [4.0, 6.48, 0.08], [3.98, 6.84, 5.37], [10.22, 4.55, 9.61], [0.91, 3.42, 4.3], [2.9, 8.61, 1.08], [2.36, 0.64, 4.27], [5.31, 10.68, 5.47], [0.99, 6.39, 5.23], [2.86, 3.81, 6.22], [1.77, 8.26, 3.49], [8.38, 3.34, 0.86], [8.75, 4.15, 4.89], [1.41, 9.93, 8.96], [6.27, 8.75, 1.26]], "Hf": [[5.85, 5.05, 6.19], [7.41, 6.8, 4.08], [1.22, 0.29, 1.28], [9.08, 6.49, 7.41], [3.9, 1.48, 0.66], [9.9, 9.38, 5.67]], "N": [[6.77, 10.29, 2.27], [6.24, 4.18, 8.11], [2.53, 8.1, 8.36], [5.52, 1.19, 6.88], [3.52, 0.04, 5.55], [2.78, 10.28, 0.01], [9.05, 0.17, 4.58], [8.67, 5.36, 3.54], [6.25, 9.46, 8.22], [10.11, 4.16, 0.7], [3.01, 2.85, 7.91], [7.29, 6.6, 6.2], [1.26, 9.03, 1.89], [4.7, 8.24, 0.34], [5.48, 0.61, 10.15], [5.27, 6.12, 4.37], [2.39, 7.57, 5.2], [7.04, 4.5, 0.44], [7.17, 3.6, 5.59], [4.36, 5.74, 9.25], [8.12, 2.01, 2.2], [1.96, 2.27, 0.31]], "O": [[9.93, 10.33, 1.06], [8.63, 8.37, 4.19], [0.18, 6.04, 8.93], [4.46, 5.47, 1.49], [5.22, 2.46, 1.97], [9.94, 2.95, 4.47], [2.29, 7.01, 0.24], [1.1, 4.24, 2.76], [8.64, 4.7, 8.82], [9.69, 7.19, 1.13], [6.38, 7.45, 2.41], [6.41, 9.33, 5.2], [0.59, 9.82, 7.18], [4.76, 7.74, 6.73], [7.71, 7.0, 8.99], [5.93, 1.16, 4.31], [9.3, 4.69, 6.49], [3.64, 5.51, 6.64], [0.35, 8.72, 9.87], [0.25, 1.72, 2.45], [0.58, 0.76, 9.24], [3.44, 7.9, 2.72], [4.45, 3.23, 10.44], [8.59, 10.57, 9.2], [1.2, 9.83, 4.57], [3.0, 10.64, 8.13], [0.63, 6.83, 3.55], [7.57, 8.99, 0.1], [0.06, 3.08, 8.83], [2.83, 0.73, 2.55], [8.43, 1.96, 7.72], [8.61, 2.02, 10.35], [4.45, 3.44, 5.52], [8.58, 8.67, 7.21], [10.48, 7.25, 6.13], [1.42, 4.68, 5.48], [1.99, 2.24, 4.97]], "Zr": [[8.13, 0.24, 0.64], [2.37, 9.23, 6.43], [6.75, 0.78, 8.48], [4.46, 9.62, 9.5], [10.19, 5.72, 2.25]]}}, "density": {"method": "The volume that VASP's r²SCAN+rVV10 gave after the learned potential's quench.", "known_error": "It was 4% from the measured density (root mean square) in 45 oxide glasses and dense films.", "g_per_cm3": 4.43}, "thermal_conductivity": {"method": "Calculated by the harmonic theory of Allen and Feldman, in r²SCAN+rVV10 without spin, by our plane-wave PAW DFT code. That relaxed the cell's atoms again at its volume, to 0.003 eV/Å, and found its force constants by perturbation theory, at 500 eV and Γ. They were interpolated to 4×4×4 wavevectors, with the long-ranged forces of the Born charges. A mode's diffusivity sums its couplings to the others by the heat flux, and we gave that sum's delta function a Gaussian's standard deviation of 1.4 meV, which is four spacings of the lower half of the modes. The modes have Bose–Einstein statistics, and the structure is frozen at every temperature. Anharmonicity, the long free paths of sound waves, any electrons' heat and a film's interfaces are left out.", "known_error": "It usually reads low, and it failed its check on films. For about 55 bulk oxide glasses at room temperature, it gave a median 0.8 of the measured value, and 0.65 to 1.1 for eight in ten. About a quarter of those were measured as diffusivities, which we multiplied by our own heat capacities. For 19 oxide and nitride films the median was 0.8 too, but that range was 0.5 to 1.6, and it predicted the changes between one laboratory's films no better than assuming none. In–Zn and In–Ga–Zn oxides read 0.45 to 0.75, and no oxide of Hf or Zr could be checked. Other temperatures are nearly unchecked, and the cold values can be much lower still, as Si₃N₄'s was at 100 K.", "at_300_k_w_per_m_k": 0.964, "along_x_y_and_z_at_300_k_w_per_m_k": [0.939, 1.01, 0.942], "by_temperature_w_per_m_k": {"100 K": 0.384, "150 K": 0.59, "200 K": 0.752, "250 K": 0.874, "300 K": 0.964, "400 K": 1.08, "500 K": 1.15, "600 K": 1.19}}, "dielectric_response": {"method": "Perturbation theory in r²SCAN+rVV10 by our DFT code, on a shifted 2×2×2 mesh, with the ions' part from the harmonic modes at Γ. One soft mode can dominate that part in a cell.", "known_error": "These weren't themselves checked against measurements. In 356 oxide cells both constants were a median 2% above those of a method in VASP, whose static constant erred by about 25% against measured oxides. That one was 1.6 to 1.8 times too high for five of nine films with much La or Zr, and only 0.4 to 0.6 of the four highest measured constants, those of Nb₂O₅, SrTa₂O₆, LaLuO₃ and a bismuth borate.", "electronic_dielectric_constant": 3.85, "static_dielectric_constant": 12.6, "mean_born_charges_e": {"Al": 2.72, "Hf": 4.43, "N": -2.52, "O": -2.13, "Zr": 4.17}}, "run_times": ["r²SCAN+rVV10 relaxation, perturbation theory with a field and Allen–Feldman sums in our DFT code (102 atoms): 543 s on 16 vCPUs (AMD EPYC)."]}